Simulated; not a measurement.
{"title": "Diffusion of Cr through β-W, by vacancies", "series": ["Cr in elemental metals, on the host's site", "Guests in β-W, on the host's site"], "method": "Plane-wave PAW DFT in our DFT code, in a neutral periodic cell of the ideal crystal, of fixed size, at 0 K, with no zero-point energy or spin–orbit coupling. The learned potential PET-OMat-S 1.0 proposed starting structures, and gives none of the values. r²SCAN relaxed them with quicker settings: a 2×2×2 k-mesh, a smearing of 0.2 eV, coarser grids, larger cores for a host's late metals, and plane waves that fade out around 390 eV. r²SCAN's energies are single points at those structures, on a 5×5×5 mesh (interpolated from a coarser one) with that cutoff at 510 eV and a search for lower electronic and magnetic states, and are extrapolated from a smearing of 0.1 eV to none. PBEsol, RPBE and optB86b-vdW gave single points on the coarse mesh, with spin only where r²SCAN has moments and with those structures stretched to each one's own lattice, and take r²SCAN's correction for the mesh.", "search": "The potential found 16 forms and tried 75 paths between them. r²SCAN then made 23 relaxations, screened the saddles that could matter by single points, and made 11 climbing-image elastic bands, from bent starts. No saddle's vibrations were calculated. The search allows one vacancy, within 5.1 Å of the guest, and at most one host atom on a wrong site, so it leaves out clusters of vacancies. This is diffusion through the perfect lattice, while in a real film grain boundaries are often much faster.", "definitions": "The migration barrier is the highest saddle of the lowest path found on which the guest can travel without end, over the defect's lowest form. The pair has to travel as a whole, so the vacancy must also get round the guest, or leave it and come back. A binding energy is positive where the two attract. The activation energies are the highest saddle over the lone guest on its site, with and without the cost of making the vacancy, and hold at low temperature while few guests are paired. But where a vacancy costs less than the binding energy, most guests on these sites are paired in equilibrium, so the one with equilibrium vacancies counts from the pair, and equals the migration barrier. Clusters aren't allowed for. A guest that prefers another sort of site has to pay that difference too. A removed host atom joins the host. A relaxation volume is by how much the defect would swell a free crystal, and directions are on the conventional cell's three axes.", "known_errors": "Against measurements, the main method's activation energies were 7% off on average (0.23 eV, and at worst 32% too low, for Pt in Pt) for self-diffusion in 9 metals, and 6% off on average (0.22 eV, and at worst 17% too high, for Al in Zr) for 14 solutes in Ni, W, Ti and Zr. Differences between guests in one host were off by 0.28 eV, which is 74% of their mean size, and 10 of the 11 over 0.3 eV had the right sign. That misses our mark for the differences. The barrier wasn't checked apart from the other terms. In tests, a final mesh 1.6 times as dense moved 9 barriers by 0.01 eV on average (0.4% of their size, and 0.03 eV at most), and 21 vacancies' formation energies by 0.03 eV on average (1.4% of their size, and 0.13 eV at most). Cells of twice the size moved 14 barriers by 0.09 eV on average (3.0% of their size, and 0.39 eV at most), and 12 vacancies' formation energies by 0.07 eV on average (2.3% of their size, and 0.29 eV at most). VASP in our DFT code's place moved 7 barriers by 0.01 eV on average (0.3% of their size, and 0.02 eV at most), and 4 vacancies' formation energies by 0.01 eV on average (0.3% of their size, and 0.02 eV at most). The search can miss a lower path or form. Of 53 routes that a test searched again, twice as hard and with other potentials, 4 ended with a saddle or a resting form over 0.1 eV lower, and 2 with one that much higher, by up to 23% of the barrier. Binding energies are less sure in proportion. The denser mesh moved 7 of them by 0.03 eV on average (9% of their size, and 0.06 eV at most), and the larger cells moved 10 by 0.04 eV (10%, and 0.14 eV at most).", "host": {"name": "β-W", "structure": "A15 (the β phase)", "space_group": "Pm-3n (223)", "r²SCAN lattice constants, Å": [5.054, 5.054, 5.054], "r²SCAN bulk modulus, GPa": 314, "supercell": "128 sites, at least 14.29 Å from their images"}, "values": {"migration barrier, eV": {"r²SCAN": 2.86, "PBEsol": 2.68, "RPBE": 2.62, "optB86b-vdW": 2.6}, "vacancy's formation energy, eV": {"r²SCAN": 3.76, "PBEsol": 3.75, "RPBE": 3.47, "optB86b-vdW": 3.61}, "activation energy with equilibrium vacancies, eV": {"r²SCAN": 6.62, "PBEsol": 6.47, "RPBE": 6.1, "optB86b-vdW": 6.24}, "binding energy of the lowest pair, eV": {"r²SCAN": 0.01, "PBEsol": -0.04, "RPBE": -0.01, "optB86b-vdW": -0.03}, "activation energy at a fixed concentration of vacancies, eV": {"r²SCAN": 2.85, "PBEsol": 2.72, "RPBE": 2.63, "optB86b-vdW": 2.63}, "the path's highest hop that moves the guest": {"in which": "the guest moves 2.79 Å", "its top over the lowest pair, eV": {"r²SCAN": 2.57, "PBEsol": 2.68, "RPBE": 2.56, "optB86b-vdW": 2.6}}, "directions": "That barrier is for travel along [1 0 0] or any equivalent. A vacancy that goes further than 5.1 Å from the guest wasn't tried, and might open more directions at that barrier.", "migration barrier in all three dimensions (an upper bound), eV": {"r²SCAN": 2.91, "PBEsol": 2.68, "RPBE": 2.7, "optB86b-vdW": 2.63}, "agreement": "r²SCAN, PBEsol, RPBE and optB86b-vdW put the migration barrier from 2.60 to 2.86 eV, a spread of 9% of r²SCAN's value."}, "rates": {"about": "Each is log₁₀ of a rate in s⁻¹, as ν exp(−E/kT) with that functional's energy. ν is 3.2 THz, the frequency in a sine-shaped well of the limiting hop's r²SCAN height, length and mass. That leaves out the entropy and the number of equivalent hops, which can add two or more decades, and an error of 0.1 eV is 0.75 decades at 400 °C.", "one pair's passages over the highest saddle": {"100 °C": {"r²SCAN": -26.2, "PBEsol": -23.7, "RPBE": -22.9, "optB86b-vdW": -22.7}, "400 °C": {"r²SCAN": -8.9, "PBEsol": -7.6, "RPBE": -7.1, "optB86b-vdW": -7.0}, "800 °C": {"r²SCAN": -0.9, "PBEsol": -0.1, "RPBE": 0.2, "optB86b-vdW": 0.3}}, "one guest atom's, with equilibrium vacancies": {"100 °C": {"r²SCAN": -76.9, "PBEsol": -74.9, "RPBE": -69.9, "optB86b-vdW": -71.8}, "400 °C": {"r²SCAN": -37.1, "PBEsol": -35.9, "RPBE": -33.2, "optB86b-vdW": -34.2}, "800 °C": {"r²SCAN": -18.6, "PBEsol": -17.9, "RPBE": -16.1, "optB86b-vdW": -16.8}}}, "the lowest form, in r²SCAN": {"form": "The guest is on a site of W, 0.01 Å from its centre. Empty site: W (4.6 Å from the guest).", "guest's nearest atoms' distances, Å": {"W": [2.75, 2.78, 2.78, 2.78, 2.79, 2.79, 2.79, 2.79, 2.79, 2.79, 2.79, 2.87]}, "guest's Bader charge, e": 0.27, "guest's Bader volume, Å³": 11.6, "guest's moment, μB": 0.0, "relaxation volume, Å³": -10.8, "atoms around the guest (x y z from it, Å)": "W 1.17 0.00 -2.49; W -2.47 1.26 -0.01; W -2.47 -1.26 -0.01; W -1.25 0.00 2.49; W 2.49 -1.26 -0.01; W 2.49 1.26 -0.01; W -0.02 2.49 -1.26; W 0.00 2.49 1.25; W -0.02 -2.49 -1.26; W 0.00 -2.49 1.25; W 1.27 0.00 2.49; W -1.40 0.00 -2.50"}, "the highest saddle, in r²SCAN": {"on a hop in which": "an atom of W moves 2.66 Å", "that atom's nearest atoms' distances, Å": {"Cr": [2.53], "W": [2.53, 2.59, 2.69, 2.81, 2.96, 3.1, 3.24]}, "guest's nearest atoms' distances, Å": {"W": [2.43, 2.53, 2.55, 2.7, 2.74, 2.84, 2.96, 3.0, 3.0, 3.02, 3.05, 3.06]}, "guest's Bader charge, e": 0.39, "guest's Bader volume, Å³": 11.2, "guest's moment, μB": 0.0, "relaxation volume, Å³": -10.2, "atoms around the guest (x y z from it, Å)": "W 2.42 0.10 -0.08; W -1.21 1.39 -1.74; W -2.55 0.00 -0.01; W 1.22 -2.41 -0.09; W -1.28 0.10 2.42; W 1.16 2.59 -0.15; W 1.23 -1.16 2.43; W -1.29 -2.43 1.18; W -1.30 -2.34 -1.35; W 1.22 1.37 2.40; W -1.29 2.59 0.96; W 1.15 -1.13 -2.60; W 1.32 1.37 -2.65"}, "path": {"about": "Energies here are r²SCAN's with the quicker settings, over form A, which is the lowest with the final ones. These hops can be repeated without end, and each round advances the guest by 2.53 Å along [1 0 0] on average.", "forms": {"A": {"energy, eV": 0.0, "form": "The guest is on a site of W, 0.01 Å from its centre. Empty site: W (4.6 Å from the guest)."}, "B": {"energy, eV": 0.09, "form": "The guest is on a site of W, 0.03 Å from its centre. Empty site: W (2.8 Å from the guest)."}, "C": {"energy, eV": 0.68, "form": "The guest is on a site of W, 0.01 Å from its centre. Empty site: W (2.8 Å from the guest)."}, "D": {"energy, eV": 0.15, "form": "The guest is on a site of W, 0.02 Å from its centre. Empty site: W (3.1 Å from the guest)."}}, "hops": [{"from": "A", "to": "B", "in which": "an atom of W moves 2.22 Å", "top, eV": 2.1}, {"from": "B", "to": "C", "in which": "the guest moves 2.79 Å", "top, eV": 2.53}, {"from": "C", "to": "D", "in which": "an atom of W moves 2.66 Å", "top, eV": 2.83}, {"from": "D", "to": "C", "in which": "an atom of W moves 2.67 Å", "top, eV": 2.81}, {"from": "C", "to": "B", "in which": "the guest moves 2.79 Å", "top, eV": 2.53}, {"from": "B", "to": "B", "in which": "an atom of W moves 2.15 Å", "top, eV": 1.75}, {"from": "B", "to": "A", "in which": "an atom of W moves 2.22 Å", "top, eV": 2.1}]}, "run_times": ["r²SCAN relaxation of the perfect supercell, in our DFT code (128 atoms): 149 s on 16 vCPUs (AMD EPYC).", "r²SCAN single points at the full cutoff, on the fine mesh with a search for lower electronic states, and on the coarse mesh, in our DFT code (128 atoms): 748 s on 32 vCPUs (Intel Xeon).", "single points in PBEsol, RPBE, optB86b-vdW, in our DFT code, 2 runs (127 to 128 atoms): 363 to 860 s each on 8 vCPUs (AMD EPYC, Intel Xeon).", "relaxations of a reference crystal or molecule in each functional, in our DFT code, 6 runs (1 to 8 atoms): 8 to 35 s each on 8 vCPUs (AMD EPYC).", "a search for forms and paths with the learned potential PET-OMat-S 1.0, which only proposes structures (127 atoms): 594 s on 8 vCPUs (AMD EPYC).", "a stretch of the search for the lowest path, which is many r²SCAN relaxations and elastic bands, in our DFT code (127 atoms): 1,336 s on one H100.", "r²SCAN single points at the full cutoff, on the fine mesh with a search for lower electronic states, and on the coarse mesh, in our DFT code, 8 runs (127 to 128 atoms): 43 to 74 s each on one H100.", "single points in PBEsol, RPBE, optB86b-vdW, in our DFT code, 2 runs (127 to 128 atoms): 12 to 103 s each on one H100.", "a search for single sites' forms with the learned potential PET-OMat-S 1.0, which only proposes structures, 2 runs (127 to 128 atoms): 112 to 519 s each on 4 vCPUs (AMD EPYC).", "r²SCAN relaxations of one site, in our DFT code, 2 runs (127 to 128 atoms): 580 to 1,432 s each on 8 vCPUs (AMD EPYC 9755, Intel Xeon).", "r²SCAN single points at the full cutoff, on the fine mesh with a search for lower electronic states, and on the coarse mesh, in our DFT code (127 atoms): 2,201 s on 16 vCPUs (AMD EPYC)."]}